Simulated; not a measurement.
{"formula": "ScMg2SnC", "space_group": "P4/mmm", "property": "optical response and colour of a metal", "method": {"name": "r²SCAN", "program": "dft", "known_error": "In our tests on 21 metals, its reflectance near 633 nm missed the measured one by 4 percentage points in the median, but by 19 to 28 in copper, TiN and AuAl₂, and in an earlier test by 38 in VN."}, "notes": ["The spectrum is that of independent particles, without local fields or spin–orbit coupling. The free electrons' damping isn't calculated, but taken as 0.1 eV. The transitions between bands are smeared by 0.1 eV, and their lifetimes, which would smooth peaks and dips, are left out.", "A reflectance is a flat surface's at normal incidence, and the colour is that of its mirror reflection in daylight. They and ε are means over polarisations. The film is free-standing and has that mean ε, and the sunlight is AM1.5G. The sphere is far smaller than the wavelength, and a value for a range is a mean over photon energy.", "The lowest plasmon is taken as the first energy at which ε₁ rises through zero with an ε₂ under 2, or under 5 if that zero is sharp. The strongest peak of energy loss can lie far higher. Over 8 eV ε₁ often grazes zero, so the plasmon can be many eV wide, and another zero could have counted. Its energy hasn't been tested against measurement."], "structure": {"cell": {"a": 4.428, "c": 4.535}, "sites": [["Sc", "1a", 0, 0, 0], ["Mg", "2e", 0, 0.5, 0.5], ["Sn", "1c", 0.5, 0.5, 0], ["C", "1b", 0, 0, 0.5]], "relaxed_in": "r²SCAN", "starting_structure": "a calculated one from the Alexandria database"}, "values": {"unscreened_plasma_energy_of_free_electrons_eV": 4.56, "least_unscreened_plasma_energy_over_polarisations_eV": 3.98, "polarisation_of_plasmon_and_onset": "along c", "lowest_plasmon_eV": 15.03, "interband_onset_eV": null, "reflectance_percent": {"450 nm": 41, "550 nm": 40, "633 nm": 48, "650 nm": 51}, "permittivity_at_633_nm": {"ε1": -2.6, "ε2": 9.9}, "interband_ε2": {"0.5 eV": 48, "0.75 eV": 26, "1 eV": 17, "1.25 eV": 18, "1.5 eV": 16, "2 eV": 9.2, "3 eV": 11, "5 eV": 9.4}, "plasmonic_quality_−ε1/ε2_at_633_nm": 0.27, "colour_CIELAB": {"L*": 70, "a*": 5, "b*": 0, "C*": 5}, "sunlight_absorbed_by_an_opaque_piece_percent": 46, "daylight_through_a_10_nm_film_percent": 41, "width_of_hyperbolic_range_eV": 0.0, "absorption_of_a_small_sphere_in_water_um2_per_um3": {"400 to 700 nm": 20, "700 to 1350 nm": 8.1}, "mean_interband_ε2_from_800_to_2500_nm": 23}, "ground_state": {"method": "r²SCAN", "program": "dft", "energy_above_hull_meV_per_atom": 98, "magnetic_order": "none"}, "notes_on_the_results": {"notes": ["The free electrons' plasma energy is 4.56 eV (4.0 across c and 5.5 along c). The plasmon is given for light polarised along c, where the crystal conducts best. That polarisation's ε₁ first rises through zero at 2.46 eV, but with an ε₂ of 9.5 that is too damped to count as a plasmon. The lowest zero that is sharp, or has little loss, is the plasmon at 15.03 eV.", "For light polarised along c, the ε₂ of the transitions between bands is already over 1 at 0.3 eV, the lowest energy that is looked at, so no onset is given. A clear window, in which it stays under 1 just above the plasmon, is looked for only where the plasmon lies under 5 eV.", "At 633 nm, by axis, ε is −0.46 + 9.1i across c and −7.0 + 12i along c. Depending on the polarisation, it reflects 42% across c and 60% along c, a contrast of 18 points.", "The absorption of a small sphere of it in water has no strong, clear peak between 0.5 and 5 eV, but rises to 55 μm² per μm³ by 5 eV. The sphere's plasmon needs ε₁ near −3.5 and a small ε₂.", "From 2.80 eV to 3.48 eV, ε₁ is negative for one polarisation and positive for another, and that is the widest of several such stretches. But to count as hyperbolic it has to be larger in size than ε₂ in both, and no such range is 0.05 eV wide. Within that stretch it comes nearest at 3.20 eV, where ε is 2.1 + 10i across c and −1.1 + 9.1i along c."]}, "run_times": {"this_property": ["r²SCAN single point with independent-particle optics (5 atoms, 640 k-points, 320-point k-mesh for the optics, 57 bands, k·p interpolation between the k-points): 55 s on 4 vCPUs (Intel Xeon)."]}}